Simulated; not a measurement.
{"formula": "CrSnO2", "space_group": "R-3m", "property": "optical response and colour of a metal", "method": {"name": "r²SCAN+U (U = 1 eV on Cr)", "program": "dft", "known_error": "In our tests on 21 metals, its reflectance near 633 nm missed the measured one by 4 percentage points in the median, but by 19 to 28 in copper, TiN and AuAl₂, and in an earlier test by 38 in VN."}, "notes": ["The spectrum is that of independent particles, without local fields or spin–orbit coupling. The free electrons' damping isn't calculated, but taken as 0.1 eV. The transitions between bands are smeared by 0.1 eV, and their lifetimes, which would smooth peaks and dips, are left out.", "These are the figures of the magnetic order that is given, and can change much with that order. The plasma energy and colour can be far off if the moments are false.", "The lowest plasmon is taken as the first energy at which ε₁ rises through zero with an ε₂ under 2, or under 5 if that zero is sharp. The strongest peak of energy loss can lie far higher. Over 8 eV ε₁ often grazes zero, so the plasmon can be many eV wide, and another zero could have counted. Its energy hasn't been tested against measurement.", "The remaining notes are on the crystal's structure and ground state.", "r²SCAN+U can choose the wrong magnetic order, or give one to a crystal that really has none."], "caution": "The crystal's structure or ground state is in some doubt; see the notes after the results.", "structure": {"cell": {"a": 3.062, "c": 19.649}, "sites": [["Cr", "3a", 0, 0, 0], ["Sn", "3b", 0, 0, 0.5], ["O", "6c", 0, 0, 0.3833]], "relaxed_in": "r²SCAN+U (U = 1 eV on Cr)", "starting_structure": "a calculated one from the Alexandria database"}, "values": {"unscreened_plasma_energy_of_free_electrons_eV": 6.69, "least_unscreened_plasma_energy_over_polarisations_eV": 0.8, "polarisation_of_plasmon_and_onset": "across c", "lowest_plasmon_eV": 10.56, "interband_onset_eV": null, "reflectance_percent": {"450 nm": 50, "550 nm": 64, "633 nm": 68, "650 nm": 68}, "permittivity_at_633_nm": {"ε1": -5.1, "ε2": 1.8}, "interband_ε2": {"0.5 eV": 6.5, "0.75 eV": 1.8, "1 eV": 0.84, "1.25 eV": 0.67, "1.5 eV": 0.6, "2 eV": 1.3, "3 eV": 3.0, "5 eV": 4.5}, "plasmonic_quality_−ε1/ε2_at_633_nm": 2.8, "colour_CIELAB": {"L*": 84, "a*": -1, "b*": 12, "C*": 12}, "sunlight_absorbed_by_an_opaque_piece_percent": 36, "daylight_through_a_10_nm_film_percent": 56, "width_of_hyperbolic_range_eV": 2.61, "absorption_of_a_small_sphere_in_water_um2_per_um3": {"400 to 700 nm": 41, "700 to 1350 nm": 0.66}, "mean_interband_ε2_from_800_to_2500_nm": 1.6}, "ground_state": {"method": "r²SCAN+U", "program": "dft", "energy_above_hull_meV_per_atom": 95, "magnetic_order": "ferromagnetic", "kind_of_order_is_decided_in_this_method": false}, "notes_on_the_results": {"notes": ["A reflectance is a flat surface's at normal incidence, and the colour is that of its mirror reflection in daylight. They and ε are means over polarisations. The film is free-standing, and the sunlight is AM1.5G. The sphere is far smaller than the wavelength, and a value for a range is a mean over photon energy.", "The crystal is so anisotropic that the film is calculated from the whole tensor of ε, and not from its mean. The film's value is the daylight that passes through flat grains which are much wider than the wavelength, averaged over all their orientations, for unpolarised light that falls face on. A single crystal 10 nm thick would pass 38 to 70%, depending on its orientation. A film whose grains are far smaller than its thickness would pass 53%, by Bruggeman's effective medium. We haven't tested either model of the grains against a measured film, and grains of a size between them can give a value outside both.", "The free electrons' plasma energy is 6.69 eV (8.2 across c and 0.8 along c). The plasmon is given for light polarised across c, where the crystal conducts best. That polarisation's ε₁ first rises through zero at 3.49 eV, but with an ε₂ of 2.7 that is too damped to count as a plasmon. With such a loss a zero counts only if its width is under a fifth of its energy, and this one's width is 1.46 eV. The lowest zero that is sharp, or has little loss, is the plasmon at 10.56 eV.", "Up to 8 eV, the mean ε₂ of the transitions between bands has a local peak of 6.7 at 6.4 eV. For light polarised across c, the ε₂ of the transitions between bands is already over 1 at 0.3 eV, the lowest energy that is looked at, so no onset is given. But it falls under 1 higher up. Counting only energies below 5 eV, it stays there longest from 1.16 eV, and that stretch ends at 1.66 eV. A clear window, in which it stays under 1 just above the plasmon, is looked for only where the plasmon lies under 5 eV.", "At 633 nm, by axis, ε is −12 + 2.4i across c and 8.5 + 0.55i along c. Depending on the polarisation, it reflects 90% across c and 24% along c, a contrast of 66 points.", "Between 0.5 and 5 eV, a small sphere of it in water absorbs with its most prominent peak at 2.78 eV, where its cross-section for each volume is 80 μm² per μm³ and ε is −3.3 + 2.5i for the polarisation that absorbs most. The sphere's plasmon needs ε₁ near −3.5 and a small ε₂.", "From 0.34 eV to 2.95 eV the crystal is hyperbolic: ε₁ is negative for one polarisation and positive for another, and in both larger in size than ε₂. The loss matters least at 1.44 eV, where ε is −27 + 3.1i across c and 7.4 + 0.12i along c. Its lower end is set by the positive ε₁, and just beyond it ε is 1.7 + 1.8i along c. Its upper end is set by the negative ε₁, and just beyond it ε is −2.4 + 2.4i across c.", "The remaining notes are on the crystal's structure and ground state.", "The magnetic order is undecided, since the lowest states are too close to rank with confidence.", "The crystal comes out as a metal with its U, which suits insulators: a U favours moments, and an order of charges or orbitals that would open a gap can be missed."]}, "run_times": {"this_property": ["r²SCAN+U single point with independent-particle optics (4 atoms, 6,400 k-points, 46 bands, k·p interpolation between the k-points, spin-polarised): 29 s on 16 vCPUs (AMD EPYC)."]}}